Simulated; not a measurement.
{"formula": "Na3AgPu2Se6", "space_group": "C2/m", "property": "refractive index and optical absorption", "method": {"name": "r²SCAN+rVV10 by independent particles, moved to HSE06's gap, without excitons, local fields, phonons or spin–orbit coupling", "program": "dft", "known_error": "We have no test on magnets, and in our tests on 54 other crystals with direct gaps over 1.2 eV, it missed the refractive index measured below the gap by 3% on average."}, "notes": ["Spin–orbit coupling, which is left out, splits a partly filled f shell, and may change the gap and this spectrum markedly.", "The onsets share the error of HSE06's gap. We have no test on such magnets, and in our tests on four magnetic dioxides of actinides HSE06 missed the measured gap by 0.3 eV on average.", "The remaining notes are on the crystal's structure and ground state.", "A partly filled 5f shell has several states in r²SCAN, and a calculation can end in one that is up to 0.1 eV per atom above the lowest, with another gap and another ranking of the magnetic orders.", "r²SCAN puts the filled 5f levels of plutonium too high and the empty ones too low, so the real gap may be much wider than r²SCAN's.", "r²SCAN+rVV10 can choose the wrong magnetic order, or give one to a crystal that really has none."], "caution": "Some of these results are doubtful; see the notes after them.", "structure": {"cell": {"a": 7.06, "b": 12.388, "c": 7.24, "beta": 109.38}, "sites": [["Na", "2a", 0, 0, 0], ["Na", "4g", 0, 0.3388, 0], ["Ag", "2d", 0, 0.5, 0.5], ["Pu", "4h", 0, 0.1667, 0.5], ["Se", "4i", 0.2342, 0, 0.7344], ["Se", "8j", 0.2488, 0.3283, 0.7325]], "relaxed_in": "r²SCAN+rVV10", "starting_structure": "a calculated one from the Alexandria database"}, "values": {"refractive_index_at_long_wavelengths": 3.08, "electronic_permittivity": 9.51, "refractive_index_at_589_nm": 2.3, "refractive_index_at_589_nm_by_polarisation": {"along b": 2.17, "at 6° from a": 2.21, "nearly perpendicular to the ab plane": 2.58}, "birefringence_at_long_wavelengths": 0.85, "birefringence_at_589_nm": 0.409, "abbe_number": null, "onset_of_direct_absorption_at_1_per_μm_eV": 1.0, "onset_above_band_gap_eV": 0.17, "onset_of_direct_absorption_at_10_per_μm_eV": 1.07, "direct_absorption_at_589_nm_per_μm": 12, "efficiency_of_an_ideal_solar_cell_0.5_μm_thick_by_direct_absorption_percent": 24.0}, "ground_state": {"method": "r²SCAN+rVV10", "program": "dft", "energy_above_hull_meV_per_atom": 23, "magnetic_order": "antiferromagnetic", "kind_of_order_is_decided_in_this_method": false}, "notes_on_the_results": {"notes": ["Every transition is moved up by 0.66 eV, which makes the least direct gap 1.00 eV, as in HSE06. The band gap in HSE06 is 0.83 eV, and without phonons nothing is absorbed between the two.", "The transition across r²SCAN+rVV10's least direct gap is weak: its Kane energy 2|p|²/m is 0.01 eV, as a mean over polarisations. The first transition at that point whose mean Kane energy is 1 eV or more lies 2.72 eV higher. But absorption is strong just above that gap, so the transition across the least direct gap doesn't describe the edge.", "Some polarisation reaches 1 per μm at 1.00 eV, and at 1.24 eV all of them do, a spread of 0.24 eV. The first polarisation lies along b and the last nearly perpendicular to the ab plane, 90° apart.", "Up to 8 eV, the mean ε₂, smoothed by 0.1 eV, has peaks of 9.5 at 1.3 eV, 3.2 at 2.9 eV and 5.8 at 3.8 eV.", "Light of 589 nm lies above the direct gap, so the index there is the real part of a complex one, which we haven't tested and which can change fast with the wavelength. The mean index rises by 0.3161 from 656 to 486 nm, for an Abbe number of 4.2, which doesn't count, since the crystal absorbs at or near those wavelengths.", "Sunlight (AM1.5G) offers 53.0 mA/cm² above the band gap of 0.83 eV, of which a film 500 nm thick on a mirror, with no reflection at its front, absorbs 48.3 by direct transitions. With only the radiative loss of a perfect absorber with that gap, a film's efficiency would be 24.0%. That is as uncertain as the absorption near the edge.", "The shift exceeds the gap that it corrects, so the strength of the absorption near the edge is uncertain. Where that absorption is strong, the index is uncertain too, even at long wavelengths. In a magnet one shift for all transitions is crude, and those within an ion's own shell, which colour many such crystals, are missing. With Pu, spin–orbit coupling could lower the edge by anything from almost nothing to about 1.2 eV, and no value from this spectrum is corrected for that. If p, d or f levels of Pu form a band edge, spin–orbit coupling mixes them, which can brighten a weak or forbidden transition, though not one that parity forbids, and can shrink the spread between polarisations. r²SCAN+rVV10 misplaces the f levels of Pu, so the transitions from or to them are unreliable.", "The remaining notes are on the crystal's structure and ground state.", "The ground state's moments on plutonium are the spins alone, without the orbital moments that spin–orbit coupling brings. The real moments on plutonium, and their order, may be quite different, or they may vanish.", "The magnetic order is undecided, since the lowest states are too close to rank with confidence.", "The gap depends on the order: in r²SCAN+rVV10 and on the same k-points, another state, with a net moment of 8.0 μB per formula unit, has a gap that is 0.06 eV narrower.", "The ground state's band edges weren't searched for again with spin–orbit coupling, so its gap with that may be too wide."]}, "run_times": {"this_property": ["HSE06 single point with band energies, 4 runs (24 atoms, 12 k-points, spin-polarised): from 27 min (bands at 15 k-points) to 54 min (bands at 7 k-points) on 32 vCPUs (Intel Xeon), summing to 2.4 h.", "PBEsol+U single point, 2 runs (24 atoms, 4 k-points, spin-polarised): 32 s to 6.6 min each on 4 vCPUs (Intel Xeon).", "PBEsol+U search for the lowest filling of the orbitals (24 atoms, 4 k-points, spin-polarised, light settings): 15 min on 4 vCPUs (Intel Xeon).", "r²SCAN+rVV10 single point with independent-particle optics, 2 runs (24 atoms, 80 k-points, spin-polarised): 4.4 min (1 k-point for the optics, 78 empty bands) and 87 min (157 empty bands, k·p interpolation between the k-points) on 16 vCPUs (Intel Xeon).", "Together these used 101 vCPU-hours."]}}